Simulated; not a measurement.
{"formula": "YRuO3", "space_group": "Pnma", "property": "surface energy and band edges", "of": {"face": "(0 0 1)", "termination": "2 O, with O at 0.24 Å beneath it as cut"}, "method": {"name": "r²SCAN on a slab, with HSE06 for the band edges that are marked so", "program": "dft", "known_error": "Magnets with a gap are untested, and on ten faces of other crystals ionisation energies were on average 0.8 eV too low in r²SCAN and 0.4 eV off in HSE06, and up to 1.7 and 1.1 too low."}, "notes": ["The slab was started in the crystal's magnetic order, and no other was tried at the face.", "The moments are sizes, for each element's outermost atoms, however deep those lie. Each is within a sphere whose radius is about 0.4 of its atom's shortest bond, so a change in that bond at the face changes the value by that alone.", "The cut breaks 13.6 Y–O (2.24 to 2.49 Å) and 9.0 Ru–O (2.05 Å) bonds per nm², for the two new faces together.", "The slab's atoms weren't shaken in DFT, so any distortion that orders the orbitals at the face may have been missed. In our tests with a U on six faces whose ions have a choice of orbitals, shaking lowered two surface energies, by 12 and 23%.", "The slab is bare and stoichiometric. A learned potential (PET-OMat) chose its cut and starting positions, from which r²SCAN relaxed it, with its middle held. A reconstruction may have been missed.", "The remaining notes are on the crystal's structure and ground state.", "r²SCAN can choose the wrong magnetic order, or give one to a crystal that really has none."], "caution": "The crystal's structure or ground state is in some doubt; see the notes after the results.", "structure": {"cell": {"a": 5.897, "b": 7.504, "c": 5.168}, "sites": [["Y", "4c", 0.0809, 0.25, 0.4678], ["Ru", "4a", 0, 0, 0], ["O", "4c", 0.4403, 0.25, 0.6303], ["O", "8d", 0.1877, 0.5583, 0.6774]], "relaxed_in": "r²SCAN", "starting_structure": "a calculated one from the Materials Cloud three-dimensional crystals database, as copied in the data set Massive Atomic Diversity", "slab": {"atoms": 60, "thickness_A": 15.5, "surface_cell": {"a": 5.9, "b": 7.5, "gamma": 90.0}}}, "values": {"surface_energy_J_per_m2": 1.68, "ionisation_energy_eV": 4.39, "electron_affinity_eV": 4.08, "ionisation_energy_hse06_eV": 5.16, "electron_affinity_hse06_eV": 3.37, "gap_at_face_eV": 0.31, "tensile_surface_stress_averaged_over_directions_N_per_m": 2.0, "outer_atoms_move_out_from_slab_middle_A": {"O": -0.14}, "moment_within_spheres_of_topmost_atoms_μB": {"Ru": 1.42}, "their_moment_within_spheres_in_the_crystal_μB": {"Ru": 0.58}}, "ground_state": {"method": "r²SCAN", "program": "dft", "energy_above_hull_meV_per_atom": 76, "magnetic_order": "antiferromagnetic"}, "notes_on_the_results": {"notes": ["The remaining notes are on the crystal's structure and ground state.", "Without a U, the gap in r²SCAN of a compound with moments on an open d shell can be several times too narrow.", "The ground state leaves out spin–orbit coupling, which is strong on Ru, and can change or remove the moments, and with them the order and any gap."]}, "run_times": {"this_property": ["The learned potential PET-OMat, first guess at the structure, which DFT may not use (20 atoms): 13 s on 4 vCPUs (AMD EPYC).", "The learned potential PET-OMat, screening and relaxations of candidate slabs, 4 runs: from 79 s (at most 96 atoms, 1 face) to 5.2 min (at most 200 atoms, 3 faces) on 16 vCPUs, summing to 12 min.", "r²SCAN single point, with its SCF unconverged (60 atoms, 30 k-points, spin-polarised, cell with vacuum): 14 min on 16 vCPUs (Intel Xeon).", "r²SCAN single point (60 atoms, 30 k-points, spin-polarised, cell with vacuum): 13 min on 32 vCPUs (AMD EPYC).", "r²SCAN single point, 14 runs (spin-polarised): from 19 s (20 atoms, 144 k-points) to 35 min (60 atoms, 110 k-points, cell with vacuum) on 16 vCPUs, summing to 83 min.", "r²SCAN relaxation in a fixed cell, 7 runs (spin-polarised, cell with vacuum): from 4.5 min (40 atoms, 15 k-points, 7 steps) to 21 min (40 atoms, 12 k-points, 9 steps) on 16 vCPUs, summing to 84 min.", "HSE06 single point with band energies (20 atoms, 36 k-points, bands at 6 k-points, spin-polarised): 4.0 min on 16 vCPUs (AMD EPYC).", "r²SCAN single point with band energies (20 atoms, 36 k-points, bands at 1 k-point, spin-polarised): 26 s on 4 vCPUs (AMD EPYC).", "r²SCAN single point with band energies, 3 runs (spin-polarised): from 17 s (20 atoms, 96 k-points, bands at 1 k-point) to 16 min (60 atoms, 20 k-points, bands at 29 k-points, cell with vacuum) on 16 vCPUs, summing to 26 min.", "HSE06 single point, unfinished (40 atoms, 16 k-points, spin-polarised, cell with vacuum): 6.7 h on 16 vCPUs (AMD EPYC).", "HSE06 single point, 2 runs (40 atoms, spin-polarised, cell with vacuum): 40 min (9 k-points) and 44 min (12 k-points) on 16 vCPUs (AMD EPYC).", "Together these used 195 vCPU-hours.", "These runs were for 3 cuts of its faces together."]}}